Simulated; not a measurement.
{"material": "amorphous Sn₇₂W₁₈Si₁₀ oxide", "nominal_atomic_percent": {"O": 68.55, "Si": 3.14, "Sn": 22.64, "W": 5.66}, "how_its_cells_were_made": "The learned potential PET-MAD-S 1.6 cooled 6 melts of about 102 atoms (starting temperature 3300 to 3700 K) at 73 to 82 K/ps, with its pressure corrected to DFT's, to 45% of their starting temperature, and then to 300 K in a few ps. VASP, in r²SCAN+rVV10 without spin, then relaxed each glass's atoms and volume at 0 K. Springs kept the hot anions from pairing. So fast a quench leaves more disorder than a real glass has, and the composition may really crystallise or unmix.", "cell": "Number 6 of 6. One cell's values scatter about the glass's.", "atoms_in_the_cell": {"O": 70, "Si": 3, "Sn": 23, "W": 6}, "structure": {"method": "A learned potential's quench, last relaxed in r²SCAN+rVV10 by our DFT code.", "cubic_cell_side_angstrom": 10.992, "positions_angstrom": {"O": [[3.77, 8.12, 0.53], [9.38, 8.85, 9.52], [3.82, 9.79, 9.48], [2.94, 5.88, 7.43], [6.57, 3.97, 6.04], [7.12, 3.48, 3.6], [5.49, 10.45, 0.71], [5.18, 8.31, 6.01], [7.37, 2.25, 8.61], [0.67, 8.64, 4.01], [5.9, 10.55, 4.65], [0.52, 0.06, 7.38], [10.27, 10.45, 1.89], [8.93, 0.3, 10.88], [8.39, 5.96, 2.24], [9.41, 4.33, 5.59], [8.34, 7.3, 7.78], [0.4, 1.72, 0.87], [5.94, 5.5, 2.77], [4.15, 2.14, 0.18], [1.8, 3.47, 8.99], [4.79, 10.88, 7.17], [9.95, 2.3, 7.07], [2.51, 0.19, 0.54], [7.0, 6.59, 5.15], [3.15, 5.41, 9.97], [7.38, 1.41, 6.09], [1.06, 3.16, 4.74], [10.87, 6.06, 8.19], [2.55, 0.36, 5.62], [7.99, 4.87, 7.99], [4.76, 3.7, 8.61], [2.54, 1.74, 2.75], [2.02, 3.59, 0.68], [5.86, 1.45, 2.33], [10.91, 1.52, 9.43], [1.18, 6.74, 1.89], [1.68, 7.87, 9.39], [9.78, 7.97, 1.14], [1.63, 9.24, 1.74], [3.15, 7.69, 3.41], [2.49, 8.85, 6.28], [10.72, 5.14, 3.22], [9.0, 0.04, 8.09], [8.45, 8.63, 3.68], [9.34, 3.85, 1.23], [3.59, 10.42, 3.3], [7.51, 2.21, 0.44], [9.77, 3.85, 9.57], [2.8, 1.1, 8.78], [5.22, 7.27, 9.04], [4.47, 5.36, 5.0], [5.46, 0.88, 9.27], [9.77, 10.08, 5.65], [6.24, 4.43, 0.07], [8.09, 0.58, 3.18], [3.51, 5.48, 1.73], [7.44, 9.44, 6.6], [2.98, 3.26, 6.53], [6.67, 9.55, 8.98], [0.45, 5.57, 10.85], [6.18, 7.31, 0.68], [4.72, 2.37, 4.64], [5.97, 8.26, 3.02], [0.36, 0.34, 4.06], [0.87, 5.93, 5.71], [0.06, 8.41, 6.88], [8.84, 6.22, 10.52], [7.89, 9.49, 0.99], [0.42, 10.03, 10.58]], "Si": [[1.65, 8.02, 2.87], [10.39, 1.02, 7.95], [4.1, 0.19, 8.64]], "Sn": [[5.41, 8.75, 10.43], [0.89, 10.0, 5.7], [6.9, 0.33, 7.82], [7.33, 4.2, 1.7], [10.2, 5.88, 1.34], [9.58, 10.31, 3.73], [4.59, 7.07, 2.15], [6.47, 1.53, 4.27], [6.76, 8.7, 4.79], [8.17, 3.17, 6.94], [6.41, 7.9, 7.68], [5.82, 2.76, 10.09], [7.68, 7.77, 1.94], [9.67, 2.29, 10.91], [2.25, 9.17, 10.72], [4.12, 0.7, 1.77], [1.98, 1.93, 10.41], [7.25, 0.37, 1.27], [1.53, 7.28, 7.51], [9.3, 9.07, 7.45], [1.14, 0.29, 2.19], [2.8, 2.13, 4.76], [4.01, 9.95, 5.32]], "W": [[2.23, 5.31, 0.45], [9.36, 5.5, 8.99], [9.77, 9.56, 0.1], [0.02, 4.64, 4.88], [6.12, 5.07, 4.66], [3.14, 4.18, 8.04]]}}, "density": {"method": "The volume that VASP's r²SCAN+rVV10 gave after the learned potential's quench.", "known_error": "It was 4% from the measured density (root mean square) in 45 oxide glasses and dense films.", "g_per_cm3": 6.3}, "thermal_conductivity": {"method": "Calculated by the harmonic theory of Allen and Feldman, in r²SCAN+rVV10 without spin, by our plane-wave PAW DFT code. That relaxed the cell's atoms again at its volume, to 0.003 eV/Å, and found its force constants by perturbation theory, at 500 eV and Γ. They were interpolated to 4×4×4 wavevectors, with the long-ranged forces of the Born charges. A mode's diffusivity sums its couplings to the others by the heat flux, and we gave that sum's delta function a Gaussian's standard deviation of 1.1 meV, which is four spacings of the lower half of the modes. The modes have Bose–Einstein statistics, and the structure is frozen at every temperature. Anharmonicity, the long free paths of sound waves, any electrons' heat and a film's interfaces are left out.", "known_error": "It usually reads low, and it failed its check on films. For about 55 bulk oxide glasses at room temperature, it gave a median 0.8 of the measured value, and 0.65 to 1.1 for eight in ten. About a quarter of those were measured as diffusivities, which we multiplied by our own heat capacities. For 19 oxide and nitride films the median was 0.8 too, but that range was 0.5 to 1.6, and it predicted the changes between one laboratory's films no better than assuming none. In–Zn and In–Ga–Zn oxides read 0.45 to 0.75, and no oxide of Hf or Zr could be checked. Other temperatures are nearly unchecked, and the cold values can be much lower still, as Si₃N₄'s was at 100 K.", "at_300_k_w_per_m_k": 0.705, "along_x_y_and_z_at_300_k_w_per_m_k": [0.713, 0.671, 0.732], "by_temperature_w_per_m_k": {"100 K": 0.384, "150 K": 0.515, "200 K": 0.603, "250 K": 0.663, "300 K": 0.705, "400 K": 0.758, "500 K": 0.788, "600 K": 0.806}}, "dielectric_response": {"method": "Perturbation theory in r²SCAN+rVV10 by our DFT code, on a shifted 2×2×2 mesh, with the ions' part from the harmonic modes at Γ. One soft mode can dominate that part in a cell.", "known_error": "These weren't themselves checked against measurements. In 356 oxide cells both constants were a median 2% above those of a method in VASP, whose static constant erred by about 25% against measured oxides. That one was 1.6 to 1.8 times too high for five of nine films with much La or Zr, and only 0.4 to 0.6 of the four highest measured constants, those of Nb₂O₅, SrTa₂O₆, LaLuO₃ and a bismuth borate.", "electronic_dielectric_constant": 4.01, "static_dielectric_constant": 14.6, "mean_born_charges_e": {"O": -1.99, "Si": 3.31, "Sn": 4.32, "W": 5.06}}, "run_times": ["r²SCAN+rVV10 relaxation, perturbation theory with a field and Allen–Feldman sums in our DFT code (102 atoms): 594 s on 16 vCPUs (AMD EPYC)."]}